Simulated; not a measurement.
{"formula": "Sc3Cu4", "space_group": "I4/mmm", "property": "magnetic ground state among collinear orders", "method": {"name": "r²SCAN", "program": "dft", "known_error": "On metals with no moment on V to Ni or in an f shell in our tests, it told rightly whether a magnet has a net moment or is an antiferromagnet in 4 of 7, gave moments to 7 of 18 that have no magnetic order, and made weak magnets' moments several times too large. Its competing phases and elements may have used any of our builds. Put on one zero, their energies agreed within 0.13 meV per atom in nine of ten, but about one magnetic run in fifty ended in another state."}, "notes": ["The moments are spins alone, and a site's is that within a sphere whose radius is about 0.4 of its atom's shortest bond.", "A label such as Sc2 counts that element's sites, in the structure's order.", "r²SCAN can give a metal moments that are too large, or that the real one lacks, and can choose the wrong order."], "caution": "Some of these results are doubtful; see the notes after them.", "structure": {"cell": {"a": 3.293, "c": 20.99}, "sites": [["Sc", "2a", 0, 0, 0], ["Sc", "4e", 0, 0, 0.302], ["Cu", "4e", 0, 0, 0.1283], ["Cu", "4e", 0, 0, 0.4313]], "relaxed_in": "r²SCAN", "starting_structure": "a calculated one from the Alexandria database"}, "values": {"magnetic_order": "antiferromagnetic", "kind_of_order_is_decided_in_this_method": false, "net_moment_μB_per_formula_unit": 0.0, "site_moments_μB": {"Sc2": [0.3, -0.3]}, "list_of_orders": [{"order": "the ground state's order (spins opposed in none of the Sc2–Sc2 pairs at 3.19 Å and all at 8.31 Å)", "energy_meV_per_magnetic_atom": -2.1}, {"order": "parallel spins", "energy_meV_per_magnetic_atom": 0}, {"order": "spins opposed in half of the Sc2–Sc2 pairs at 3.19 Å and none at 8.31 Å (0.2 μB on Sc)", "energy_meV_per_magnetic_atom": 24}, {"order": "spins opposed in half of the Sc2–Sc2 pairs at 3.19 Å and all at 8.31 Å (0.2 μB on Sc)", "energy_meV_per_magnetic_atom": 25}]}, "ground_state": {"method": "r²SCAN", "program": "dft", "energy_above_hull_meV_per_atom": 73}, "notes_on_the_results": {"notes": ["By their coarse meshes of k-points, the list's energies can be several meV off.", "The magnetic order is undecided, since the lowest states are too close to rank with confidence. One of them has a net moment of 1.0 μB per formula unit, and the values are for another. Spins are parallel out to 7.36 Å, and opposed in all of the Sc2–Sc2 pairs at 8.31 Å and in none at 8.67 Å. The spins form (001) layers 2.2 to 8.3 Å apart, two up and two down.", "This is the lowest state found from ten collinear starts. The list's distances and energies, per magnetic atom, are from rougher runs with fewer k-points, on the structure relaxed from parallel spins. With the full k-points, and relaxed only where that promised a gain, this state lies 3.2 meV per magnetic atom below parallel spins. Relaxing this order promised next to no gain, so its structure is the one to which the parallel start relaxed. The list leaves out further states, from +37 up. The atoms that count as magnetic here are 2/3 of the Sc."]}}